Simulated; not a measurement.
{"formula": "Cs2Sn2Se3", "space_group": "P-1", "property": "electric field gradients and quadrupole couplings", "method": {"name": "r²SCAN+rVV10", "program": "dft", "known_error": "In our tests on 74 crystals, 83 quadrupole couplings of various elements lay typically 10% from the measured ones, and within 25% four times in five, though small ones can be far off."}, "notes": ["The gradients are for atoms at rest. Vzz is the tensor's principal value of largest size. A coupling is the size of eQVzz/h, for the isotope's tabulated quadrupole moment Q (Stone, IAEA, INDC(NDS)-0833, 2021). A site's number counts its element's sites in the structure's order.", "Spin–orbit coupling is left out, which can move the gradients at and beside Sn. In our tests it moved some heavy elements' by next to nothing, and Bi's in Bi₂Se₃ by over half.", "The remaining notes are on the crystal's structure and ground state.", "The gap in r²SCAN+rVV10 is typically 20 to 30% too narrow, by our tests."], "values": {"sites": {"Cs": {"Vzz_1e21_V_per_m2": 6.0, "asymmetry": 0.49, "Vzz_axis": "at 80° to its shortest bond (to Se)", "isotope": "133Cs", "quadrupole_coupling_size_MHz": 0.497, "highest_NQR_line_MHz": 0.104}, "Sn": {"Vzz_1e21_V_per_m2": -13.8, "asymmetry": 0.14}, "Se1": {"Vzz_1e21_V_per_m2": 33.2, "asymmetry": 0.06}, "Se2": {"Vzz_1e21_V_per_m2": -17.3, "asymmetry": 0.08}}}, "structure": {"cell": {"a": 6.116, "b": 6.819, "c": 7.186, "alpha": 111.18, "beta": 106.83, "gamma": 87.38}, "sites": [["Cs", "2i", 0.4468, 0.7058, 0.792], ["Sn", "2i", 0.1155, 0.817, 0.2845], ["Se", "1a", 0, 0, 0], ["Se", "2i", 0.2892, 0.1598, 0.6257]], "relaxed_in": "r²SCAN+rVV10", "starting_structure": "a calculated one from the Alexandria database"}, "ground_state": {"method": "r²SCAN+rVV10", "program": "dft", "energy_above_hull_meV_per_atom": 66, "magnetic_order": "none"}, "run_times": {"this_property": ["r²SCAN+rVV10 single point with electric field gradients (7 atoms, 150 k-points): 19 s on 16 vCPUs (Intel Xeon)."]}}